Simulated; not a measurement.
{"formula": "Zn2Ge2AsP3", "space_group": "C2", "property": "point defect", "of": {"defect": "Ge on Zn's site"}, "method": {"name": "HSE06 supercell at one k-point, with the atoms held where r²SCAN left them after a search in PBEsol, and corrected for its size", "program": "VASP 6.6.1, with our DFT code for the band gap and the permittivities, and pydefect 0.10.1 for the correction", "known_error": "This sort of defect wasn't checked systematically, but donors' levels deeper than 0.1 eV were 0.3 eV from measured ones on average, and anion vacancies' 0.5 eV."}, "notes": ["Charges from +2 to −2 were calculated, in a supercell of 48 atoms whose images lie 10.2 Å apart. There, at one mean-value k-point, away from Γ, VASP relaxed 19 defect structures with PBEsol, and then, with r²SCAN, the best at each charge that the defect held. A relaxation stops, often at its first step in the second functional, once it is predicted to gain under 4 meV more in the first or 8 meV in the second, and that gain is counted. One that runs out of steps may have up to 50 meV left. The size correction (after Kumagai and Oba) uses a static permittivity of 12.6 to 13.0 by axis.", "Only the nearest neighbours are listed, so longer bonds may be left out.", "The remaining notes are on the crystal's structure and ground state.", "The gap in r²SCAN is typically 20 to 30% too narrow, by our tests."], "caution": "Some of these results are doubtful; see the notes after them.", "structure": {"cell": {"a": 12.142, "b": 5.493, "c": 5.511, "beta": 116.76}, "sites": [["Zn", "4c", 0.1291, 0, 0.8699], ["Ge", "4c", 0.1263, 0.5134, 0.381], ["As", "2a", 0, 0.2564, 0], ["P", "2b", 0, 0.7553, 0.5], ["P", "4c", 0.2501, 0.2594, 0.7441]], "relaxed_in": "r²SCAN", "starting_structure": "a calculated one from the Open Quantum Materials Database"}, "values": {"host_band_gap_eV": 1.8, "stable_charges": [2, 1, 0, -2], "transition_levels": [{"charges": "+2/+1", "above_valence_band_eV": 1.1, "below_conduction_band_eV": 0.69}, {"charges": "+1/0", "above_valence_band_eV": 1.22, "below_conduction_band_eV": 0.57}, {"charges": "0/-2", "above_valence_band_eV": 1.76, "below_conduction_band_eV": 0.03}]}, "ground_state": {"method": "r²SCAN", "program": "our DFT code", "energy_above_hull_meV_per_atom": 4, "magnetic_order": "none"}, "notes_on_the_results": {"notes": ["VASP then ran HSE06 on five of the defect's structures and on the perfect cell, with the atoms held. Those are the states that were stable in r²SCAN or might become so, and the hybrid hasn't tested any other charge. The valence-band top is the perfect cell's highest level, moved by r²SCAN's step from its k-point to the true top, and the gap of 1.8 eV is HSE06's by our DFT code.", "As the Fermi level rises through the gap, the defect's charge goes from +2 to +1, then 0, then −2. (+2/+1) lies 1.10 eV above the valence-band top and 0.69 eV below the conduction-band bottom. (+1/0) lies 1.22 eV above the valence-band top and 0.57 eV below the conduction-band bottom. (0/−2) lies 1.76 eV above the valence-band top and 0.03 eV below the conduction-band bottom. It takes more than one electron at once (negative U), and there the charge −1 lies 0.22 eV higher.", "Counting from the valence-band top, the study from r²SCAN's energies, in the same gap, has (+2/+1) at 1.01 eV; (+1/0) at 1.21 eV; (0/−2) at 1.77 eV.", "At a charge of +2, it has 3 P at 2.37 Å and 1 As at 2.44 Å, where Zn had 3 P at 2.36 Å and 1 As at 2.44 Å. At a charge of +1, with one unpaired electron and 60% of the atoms' spin on one Ge and two P, it has 3 P at 2.43 to 2.47 Å and 1 As at 2.51 Å, where Zn had 3 P at 2.36 Å and 1 As at 2.44 Å. At a charge of 0, it has 3 P at 2.46 to 2.54 Å and 1 As at 2.57 Å, where Zn had 3 P at 2.36 Å and 1 As at 2.44 Å, and lies 0.3 Å off the site. At a charge of −2, it has 2 P at 2.52 to 2.75 Å, 1 As at 2.56 Å and 1 Ge at 2.60 Å, where Zn had 3 P at 2.36 Å and 1 As at 2.44 Å (of which 1 P is now 3.38 Å away), and lies 0.6 Å off the site, and one P atom has moved 1.7 Å away from the defect's site, and two P have formed a bond of 2.21 Å.", "That near the conduction-band bottom, and at so high a charge, (0/−2) may not lie in the gap at all, given the error of the correction for the cell's size.", "The charge +1 is stable by only 0.06 eV, which is within this method's error, so it may not be stable at all."]}, "run_times": {"this_property": ["Our DFT code, r²SCAN single point (8 atoms, 60 k-points): 5 s on 4 vCPUs (AMD EPYC 9R45).", "Our DFT code, HSE06 single point with band energies (8 atoms, 5×5×5 k-mesh, bands at 4 k-points): 97 s on 16 vCPUs (AMD EPYC).", "Our DFT code, r²SCAN single point with band energies (8 atoms, 128 k-points, bands at 4 k-points): 7 s on 4 vCPUs (AMD EPYC 9R45).", "Our DFT code, r²SCAN DFPT Γ-point phonons, permittivity and Born charges with their ground state (8 atoms, 96 k-points, 384-point k-mesh for the density and further k-points of its own for the field's response): 97 s on 16 vCPUs (AMD EPYC).", "pydefect, finite-size charge corrections, 22 runs: 2 to 3 s each on 4 vCPUs (AMD EPYC), summing to 49 s.", "Its runs, timed or not, include those on the perfect crystal, and the semilocal search for the defect's structures."]}}